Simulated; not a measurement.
{"formula": "Ba6RhSe2I3", "space_group": "C2/m", "property": "magnetic ground state among collinear orders", "method": {"name": "r²SCAN+rVV10", "program": "dft", "known_error": "On metals with no moment on V to Ni or in an f shell in our tests, it told rightly whether a magnet has a net moment or is an antiferromagnet in 4 of 7, gave moments to 7 of 18 that have no magnetic order, and made weak magnets' moments several times too large. Its competing phases and elements may have used any of our builds. Put on one zero, their energies agreed within 0.13 meV per atom in nine of ten, but about one magnetic run in fifty ended in another state."}, "notes": ["The moments are spins alone, and a site's is that within a sphere whose radius is about 0.4 of its atom's shortest bond.", "A label such as Ba1 counts that element's sites, in the structure's order.", "The values leave out spin–orbit coupling."], "caution": "Some of these results are doubtful; see the notes after them.", "values": {"magnetic_order": "antiferromagnetic", "kind_of_order_is_decided_in_this_method": false, "net_moment_μB_per_formula_unit": 0.0, "site_moments_μB": {"Ba1": [0.07, -0.07], "Ba2": [0.05, -0.05], "Rh": [0.1, -0.1], "Se": [0.01, -0.01], "I1": [0.01, -0.01], "I2": [0.01, -0.01]}, "list_of_orders": [{"order": "spins opposed in half of the Rh–Rh pairs at 8.15 Å and all at 8.66 Å", "energy_meV_per_magnetic_atom": -3.9}, {"order": "the ground state's order (spins opposed in all of the Rh–Rh pairs at 8.15 Å and none at 8.66 Å)", "energy_meV_per_magnetic_atom": -0.4}, {"order": "parallel spins", "energy_meV_per_magnetic_atom": 0}, {"order": "spins opposed in none of the Rh–Rh pairs at 8.15 Å and all at 8.66 Å", "energy_meV_per_magnetic_atom": 3.5}]}, "structure": {"cell": {"a": 8.221, "b": 14.057, "c": 8.657, "beta": 108.99}, "sites": [["Ba", "4i", 0.2563, 0, 0.7867], ["Ba", "8j", 0.2216, 0.1537, 0.202], ["Rh", "2a", 0, 0, 0], ["Se", "4g", 0, 0.3314, 0], ["I", "2d", 0, 0.5, 0.5], ["I", "4h", 0, 0.1749, 0.5]], "relaxed_in": "r²SCAN+rVV10", "starting_structure": "a calculated one from the Alexandria database"}, "ground_state": {"method": "r²SCAN+rVV10", "program": "dft", "energy_above_hull_meV_per_atom": 7}, "notes_on_the_results": {"notes": ["By their coarse meshes of k-points, the list's energies can be several meV off.", "The magnetic order is undecided, since the lowest states are too close to rank with confidence. One of them has a net moment of 1.8 μB per formula unit, and the values are for another. Spins are opposed in all of the Rh–Rh pairs at 8.14 Å and in none at 8.22 Å. Each spin is spread over several atoms or lies between them. The spin density's absolute value adds up to 1.77 μB per formula unit, and the moments within atomic spheres, without their signs, to 0.47. The state that counts as parallel spins has a net moment of 1.79 μB per formula unit. DFT often gives a metal weak moments that the real one lacks, so this one's may not be real.", "This is the lowest state found from 16 collinear starts. The list's distances and energies, per Rh, are from rougher runs with fewer k-points, on the structure relaxed from parallel spins. With the two compared states relaxed and with the full k-points, this state lies 3.6 meV per Rh below parallel spins. Most of the moment lies outside the spheres of the atoms that count as magnetic, so these energies aren't couplings between those atoms' spins. The list leaves out the starts that lost their opposed spins, or that were compared only on other k-points, and some higher states. With the full k-points, the start that is lowest in the list ends 2.0 meV per Rh above this order, before either is relaxed. On the structure relaxed from parallel spins, this order lies 3.4 meV per Rh below them with the full k-points, and 3.8 below them with a finer mesh."]}}